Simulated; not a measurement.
{"formula": "Ir6Zn5Ge", "space_group": "Cmmm", "property": "orbital make-up of the electronic states", "method": {"name": "r²SCAN, with Löwdin's projections of the states", "program": "our DFT code", "known_error": "In our tests on 61 crystals, our DFT code and VASP agreed within 0.05 eV on a centre and 1 point on a share nine times in ten, but another choice of orbitals often changes a share by 10 to 60% of itself, and typically moves a centre by 0.1 eV, or by 0.3 for an early metal's d and 0.7 for a metal's p."}, "notes": ["Our DFT code projects the states on free atoms' orbitals, made orthogonal by Löwdin's method, and our own script averages over energy, so counts and shares are approximate.", "A shell's centre is the mean energy of the middle 80% of its filled states, over all its element's atoms, and its marks are the means around their 10% and 90% points. Its count includes its share of the bonds, so a formally empty shell has one too.", "In our tests against measurement (in arXiv:1505.05245 and arXiv:2007.11150), r²SCAN put the d states of Zn and Cd 1.6 to 3.2 eV too high.", "Energies are from the Fermi level, and states are counted down to −12 eV, or −17 for Zn 3d, Ge 4s and Ge 4p. A shell may have gaps between its marks, so its centre is a mean and needn't be a level. Weight in a distant band can pull a mark far out, and the centre too.", "Densities of states are of both spins, and are converged to about 5%, except beside narrow peaks and in dips. Those at the Fermi level are averaged over about 0.1 eV, so beside a steep edge they take in its tail.", "The rest of the states lies in shells that aren't named, such as most elements' outer s, or in no orbital, as between the atoms. Most metals' empty p shells aren't projected on, so their neighbours' counts and shares take in part of that weight.", "These states are calculated without spin–orbit coupling, which would split Ir 5d."], "values": {"filled_shells": {"Ir 5d": {"electrons_per_atom": 8.4, "centre_eV": -2.56, "lower_mark_eV": -5.9, "upper_mark_eV": -0.6}, "Zn 3d": {"electrons_per_atom": 10.0, "centre_eV": -6.97, "lower_mark_eV": -7.5, "upper_mark_eV": -5.7}, "Ge 4s": {"electrons_per_atom": 1.4, "centre_eV": -10.21, "lower_mark_eV": -11.6, "upper_mark_eV": -4.9}, "Ge 4p": {"electrons_per_atom": 2.9, "centre_eV": -5.17, "lower_mark_eV": -8.1, "upper_mark_eV": -1.8}}, "states_at_the_fermi_level_per_eV_per_atom": 0.3, "mean_states_per_eV_per_atom_in_ranges_from_the_fermi_level": {"−1.5 to 0 eV": 0.98, "−0.3 to 0 eV": 0.45, "0 to 0.3 eV": 0.26, "0 to 1.5 eV": 0.2}, "shares_at_the_fermi_level_percent": {"Ir 5d": 71, "Ge 4p": 4, "Zn 3d": 3, "Ge 4s": 1, "the rest": 22}, "states_at_the_fermi_level_per_eV_per_atom_of_its_element": {"Ir 5d": 0.43, "Zn 3d": 0.022, "Ge 4s": 0.025, "Ge 4p": 0.14}}, "structure": {"cell": {"a": 4.249, "b": 12.755, "c": 6.01}, "sites": [["Ir", "4k", 0, 0, 0.2574], ["Ir", "8n", 0, 0.3373, 0.2513], ["Zn", "2b", 0.5, 0, 0], ["Zn", "4i", 0, 0.1674, 0], ["Zn", "4j", 0, 0.1727, 0.5], ["Ge", "2c", 0.5, 0, 0.5]], "relaxed_in": "r²SCAN", "starting_structure": "a calculated one from the Alexandria database"}, "ground_state": {"method": "r²SCAN", "program": "our DFT code", "energy_above_hull_meV_per_atom": 8, "magnetic_order": "none"}, "notes_on_the_results": {"notes": ["Within 1.5 eV of the Fermi level the density of states, per eV and atom and averaged over about 0.1 eV, is highest (1.29) at −0.75 eV. Within 1.5 eV of the Fermi level it is lowest (0.14) at +1.15 eV."]}, "run_times": {"this_property": ["Our DFT code, r²SCAN single point with density of states (12 atoms, 486 k-points, 2,816-point k-mesh for the density of states): 46 s on 16 vCPUs (AMD EPYC)."]}}